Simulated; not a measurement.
{"formula": "BaIrO3", "space_group": "Pm-3m", "property": "the elastic constants, and the bulk, shear and Young's moduli, in HSE06", "method": {"name": "small strains in HSE06, starting from the crystal as relaxed in HSE06", "program": "dft", "run_in": "HSE06", "as_run": ["There are no elastic constants in HSE06. It has moments and next to no gap there, and r²SCAN doesn't end in one state on the two k-meshes, so it can't correct for the coarse one."], "in_general": "The crystal is relaxed in HSE06, with D3 dispersion if its ground state is in HSE06+D3 or has layers, chains or molecules, and strained slightly along each independent direction, in its magnetic order. Each cell's atoms are relaxed on a coarse k-mesh, and r²SCAN's change of stress on a fine one corrects for that, except in magnetic, correlated or nearly gapless insulators. The moduli are Hill's means at 0 K. The DFT code relaxes the crystal and each strained cell's atoms, and gives the stresses. Our own scripts combine them and fit the constants."}, "values": {"bulk_modulus_in_HSE06_in_GPa": null, "shear_modulus_in_HSE06_in_GPa": null, "Young's_modulus_in_HSE06_in_GPa": null}, "structure": {"cell": {"a": 4.012}, "sites": [["Ba", "1a", 0, 0, 0], ["Ir", "1b", 0.5, 0.5, 0.5], ["O", "3c", 0, 0.5, 0.5]], "relaxed_in": "HSE06", "starting_structure": "a calculated one from the Materials Project"}, "notes_on_the_results": {"notes": ["There are no elastic constants in HSE06. It has moments and next to no gap there, and r²SCAN doesn't end in one state on the two k-meshes, so it can't correct for the coarse one."]}}